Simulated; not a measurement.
{"formula": "ZrO2", "space_group": "P2_1/c", "property": "a dopant's or impurity's charge states, levels and formation energy", "of": {"defect": "interstitial W"}, "series": ["Guests between the atoms in ZrO2 (P2_1/c)", "W between the atoms in different crystals"], "results": {"r²SCAN": {"method": {"name": "r²SCAN supercell at one k-point, searched from several starting structures in PBEsol, with more supplied afterwards, corrected for its size, and set against HSE06's band edges, with the energies of the states that are stable or nearly so from a larger supercell of 144 atoms", "program": "VASP 6.6.1 for the supercells and the alignment of the band edges, and our DFT code for the host's permittivities, gap in HSE06 and competing phases, with our own scripts for the search, the relaxations and the size correction", "known_error": "As it's run here, against 10 measured levels of interstitials (all in Si or Ge), this method was 0.08 eV off on average, or 7% of the gap (18% at worst), where guessing mid-gap is 27% off. Any that it didn't find in the gap (2) count as at its edge. That passed our mark. As it's run here, against 33 measured levels of 4d and 5d metals on a site (21 in Si or Ge), this method was 0.18 eV off on average, or 14% of the gap (35% at worst), and mostly too high, where guessing mid-gap is 26% off. Any that it didn't find in the gap (5) count as at its edge. That passed our mark. The tests of the method as it's run here weren't blind: the calculation, and our rules for which values count, were refined after results on those cases had been seen, though nothing was fitted to them. Formation energies were checked only for 8 interstitial 3d metals in Si, and were 0.43 eV (16%) from measured ones on average, and mostly too low.", "formation_energies": "They are VASP's, all lowered by 0.18 eV, which is our DFT code's difference from it on single points at a charge of +3, each with its own elements. That is because VASP's PAW files here are lighter. At a charge of +6 the shifted energy still lies about 0.36 eV above our DFT code's."}, "values": {"host_band_gap_in_HSE06_eV": 5.21, "stable_charges": [6, 5, 4, 3, 2, 1, 0, -1, -2], "transition_levels": [{"charges": "+6/+5", "above_valence_band_eV": 1.56, "below_conduction_band_eV": 3.65}, {"charges": "+5/+4", "above_valence_band_eV": 1.94, "below_conduction_band_eV": 3.26}, {"charges": "+4/+3", "above_valence_band_eV": 2.38, "below_conduction_band_eV": 2.83}, {"charges": "+3/+2", "above_valence_band_eV": 3.13, "below_conduction_band_eV": 2.08}, {"charges": "+2/+1", "above_valence_band_eV": 3.62, "below_conduction_band_eV": 1.59}, {"charges": "+1/0", "above_valence_band_eV": 4.14, "below_conduction_band_eV": 1.07}, {"charges": "0/-1", "above_valence_band_eV": 4.68, "below_conduction_band_eV": 0.53}, {"charges": "-1/-2", "above_valence_band_eV": 4.76, "below_conduction_band_eV": 0.45}], "formation_energy_with_fermi_level_at_valence_band_top_eV": {"+6": -10.18, "+5": -8.62, "+4": -6.68, "+3": -4.3, "+2": -1.17, "+1": 2.45, "0": 6.58, "-1": 11.26, "-2": 16.02}, "formation_energy_with_fermi_level_in_mid_gap_eV": 3.51, "growth_for_these_energies": {"favours_the_defect": "most", "chemical_potentials_from_elements_at_0_K_eV": {"W": 0.0}, "in_equilibrium_with": ["elemental W"]}, "unpaired_electrons": {"+6": 0, "+5": 1, "+4": 0, "+3": 1, "+2": 0, "+1": 1, "0": 0, "-1": 1, "-2": 0}, "capture_of_a_carrier": {"charge_before": 4, "captures": "electron", "zero_phonon_line_eV": 2.83, "relaxation_energy_eV": 1.12, "mean_phonon_energy_meV": null, "huang_rhys_factor": null, "classical_barrier_to_nonradiative_capture_eV": null, "emission_peak_if_radiative_eV": 1.7, "emission_width_at_300_K_eV": null}}, "bader_charges": {"method": "Bader's partition of r²SCAN's density in our DFT code, on VASP's structures and spins, in units of e. They are usually much smaller than formal charges.", "by_the_cell's_charge": {"+6": {"guest": 3.19, "nearest_neighbours": [{"element": "O", "count": 5, "mean_charge": -1.21, "in_the_perfect_crystal": -1.34}]}, "+5": {"guest": 2.69, "nearest_neighbours": [{"element": "O", "count": 7, "mean_charge": -1.27, "in_the_perfect_crystal": -1.34}]}, "+4": {"guest": 2.36, "nearest_neighbours": [{"element": "O", "count": 6, "mean_charge": -1.28, "in_the_perfect_crystal": -1.33}]}, "+3": {"guest": 2.05, "nearest_neighbours": [{"element": "O", "count": 7, "mean_charge": -1.3, "in_the_perfect_crystal": -1.34}]}, "+2": {"guest": 1.71, "nearest_neighbours": [{"element": "O", "count": 7, "mean_charge": -1.33, "in_the_perfect_crystal": -1.35}]}, "+1": {"guest": 1.34, "nearest_neighbours": [{"element": "O", "count": 6, "mean_charge": -1.34, "in_the_perfect_crystal": -1.34}]}, "0": {"guest": 1.05, "nearest_neighbours": [{"element": "O", "count": 6, "mean_charge": -1.34, "in_the_perfect_crystal": -1.34}]}, "−1": {"guest": 0.87, "nearest_neighbours": [{"element": "O", "count": 5, "mean_charge": -1.34, "in_the_perfect_crystal": -1.33}]}, "−2": {"nearest_neighbours": [{"element": "O", "count": 5, "mean_charge": -1.34, "in_the_perfect_crystal": -1.33}]}}}, "second_code": {"method": "Our DFT code repeated the stable states in r²SCAN as single points on VASP's structures and spins, with its own PAW files and its own energies of the elements. It then searched each for a lower electronic state, with the spin free and the atoms held. The structures, the band edges, any change in a larger supercell and any hydrogen-like estimate are taken from the first calculation, so those aren't checked.", "levels_above_valence_band": {"(+6/+5)": {"VASP_eV": 1.56, "dft_eV": 1.71, "difference_as_percent_of_the_gap": 3.0}, "(+5/+4)": {"VASP_eV": 1.94, "dft_eV": 2.05, "difference_as_percent_of_the_gap": 2.0}, "(+4/+3)": {"VASP_eV": 2.38, "dft_eV": 2.48, "difference_as_percent_of_the_gap": 1.9}, "(+3/+2)": {"VASP_eV": 3.13, "dft_eV": 3.22, "difference_as_percent_of_the_gap": 1.8}, "(+2/+1)": {"VASP_eV": 3.62, "dft_eV": 3.64, "difference_as_percent_of_the_gap": 0.3}, "(+1/0)": {"VASP_eV": 4.14, "dft_eV": 4.16, "difference_as_percent_of_the_gap": 0.5}, "(0/−1)": {"VASP_eV": 4.68, "dft_eV": 4.68, "difference_as_percent_of_the_gap": 0.1}, "(−1/−2)": {"VASP_eV": 4.76, "dft_eV": 4.76, "difference_as_percent_of_the_gap": 0.1}}, "formation_energy_from_the_elements_in_mid_gap": {"VASP_eV": 3.69, "dft_eV": 3.51, "difference_as_percent": -4.9}, "search_by_charge": {"+6": "It found no state more than 0.05 eV lower.", "+5": "It found no state more than 0.05 eV lower.", "+4": "It found no state more than 0.05 eV lower.", "+3": "It found no state more than 0.05 eV lower.", "+2": "It found no state more than 0.05 eV lower.", "+1": "It found no state more than 0.05 eV lower.", "0": "It found no state more than 0.05 eV lower.", "−1": "It found no state more than 0.05 eV lower.", "−2": "It found no state more than 0.05 eV lower."}}, "g0w0": {"method": "Our DFT code ran G₀W₀ from r²SCAN, without spin–orbit coupling, on the host's own cell, with a k-mesh of 3×3×3, and on the defect's closed shells, with the supercell's 72 sites and one k-point. A closed shell's quasiparticle gives the level with the atoms held, and our own code corrects that for the cell's size, taking its charge as a point. VASP's energy of the relaxation that follows is added where an electron leaves, and subtracted where one arrives. A level that takes several electrons at once is the mean of its steps. These levels weren't converged in the cell's size or checked against measurements, and a d or f level can depend strongly on the functional from which G₀W₀ starts.", "host's_gap_eV": 5.5, "levels": {"(+6/+5)": {"r²SCAN's_level_as_percent_of_HSE06's_gap": 30, "G₀W₀'s_level_above_its_valence_band_eV": 1.55, "as_percent_of_its_gap": 28, "steps": [{"from_charge": 6, "to_charge": 5, "G₀W₀'s_level_with_the_atoms_held_eV": 3.36, "r²SCAN's_relaxation_energy_eV": 1.52, "change_in_a_larger_supercell_eV": -0.28, "doubt": "The guest has a host atom's site at a charge of +6 but not at +5, so this relaxation energy includes that rearrangement."}]}, "(+5/+4)": {"r²SCAN's_level_as_percent_of_HSE06's_gap": 37, "G₀W₀'s_level_above_its_valence_band_eV": 1.96, "as_percent_of_its_gap": 36, "steps": [{"from_charge": 4, "to_charge": 5, "G₀W₀'s_level_with_the_atoms_held_eV": 0.9, "r²SCAN's_relaxation_energy_eV": 0.92, "change_in_a_larger_supercell_eV": 0.14}]}, "(+4/+3)": {"r²SCAN's_level_as_percent_of_HSE06's_gap": 46, "G₀W₀'s_level_above_its_valence_band_eV": 2.38, "as_percent_of_its_gap": 43, "steps": [{"from_charge": 4, "to_charge": 3, "G₀W₀'s_level_with_the_atoms_held_eV": 3.6, "r²SCAN's_relaxation_energy_eV": 1.12, "change_in_a_larger_supercell_eV": -0.1}]}, "(+3/+2)": {"r²SCAN's_level_as_percent_of_HSE06's_gap": 60, "G₀W₀'s_level_above_its_valence_band_eV": 3.15, "as_percent_of_its_gap": 57, "steps": [{"from_charge": 2, "to_charge": 3, "G₀W₀'s_level_with_the_atoms_held_eV": 1.7, "r²SCAN's_relaxation_energy_eV": 1.38, "change_in_a_larger_supercell_eV": 0.07}]}, "(+2/+1)": {"r²SCAN's_level_as_percent_of_HSE06's_gap": 70, "G₀W₀'s_level_above_its_valence_band_eV": 3.74, "as_percent_of_its_gap": 68, "steps": [{"from_charge": 2, "to_charge": 1, "G₀W₀'s_level_with_the_atoms_held_eV": 4.94, "r²SCAN's_relaxation_energy_eV": 1.17, "change_in_a_larger_supercell_eV": -0.03}]}, "(+1/0)": {"r²SCAN's_level_as_percent_of_HSE06's_gap": 79, "G₀W₀'s_level_above_its_valence_band_eV": 4.14, "as_percent_of_its_gap": 75, "steps": [{"from_charge": 0, "to_charge": 1, "G₀W₀'s_level_with_the_atoms_held_eV": 3.3, "r²SCAN's_relaxation_energy_eV": 0.83, "change_in_a_larger_supercell_eV": 0.01}]}, "(−1/−2)": {"r²SCAN's_level_as_percent_of_HSE06's_gap": 91, "G₀W₀'s_level_above_its_valence_band_eV": 4.88, "as_percent_of_its_gap": 89, "steps": [{"from_charge": -2, "to_charge": -1, "G₀W₀'s_level_with_the_atoms_held_eV": 4.07, "r²SCAN's_relaxation_energy_eV": 0.79, "change_in_a_larger_supercell_eV": 0.03}]}}}}, "HSE06": {"method": {"name": "HSE06 supercell at one k-point, with the atoms relaxed from where r²SCAN left them after a search in PBEsol, and from the structures that were supplied afterwards, and corrected for its size, with r²SCAN's changes of energy in a larger supercell of 144 atoms", "program": "Our DFT code, after the semilocal runs in VASP 6.6.1, with our own scripts for the search, the relaxations and the size correction", "known_error": "As it's run here, against 9 measured levels of interstitials (all in Si or Ge), this method was 0.13 eV off on average, or 12% of the gap (28% at worst), where guessing mid-gap is 26% off. Any that it didn't find in the gap (2) count as at its edge. That missed our pass mark, since it lacked over a fifth of the levels. It gave no value for 1 more. As it's run here, against 33 measured levels of 4d and 5d metals on a site (21 in Si or Ge), this method was 0.12 eV off on average, or 10% of the gap (32% at worst), and mostly too high, where guessing mid-gap is 26% off. Any that it didn't find in the gap (6) count as at its edge. That passed our mark. The tests of the method as it's run here weren't blind: the calculation, and our rules for which values count, were refined after results on those cases had been seen, though nothing was fitted to them."}, "values": {"host_band_gap_eV": 5.29, "stable_charges": [6, 5, 4, 3, 2, 1, 0, -2], "further_charges_may_be_stable": true, "transition_levels": [{"charges": "+6/+5", "above_valence_band_eV": 1.71, "below_conduction_band_eV": 3.58}, {"charges": "+5/+4", "above_valence_band_eV": 2.18, "below_conduction_band_eV": 3.11}, {"charges": "+4/+3", "above_valence_band_eV": 2.36, "below_conduction_band_eV": 2.93}, {"charges": "+3/+2", "above_valence_band_eV": 3.2, "below_conduction_band_eV": 2.08}, {"charges": "+2/+1", "above_valence_band_eV": 3.79, "below_conduction_band_eV": 1.5}, {"charges": "+1/0", "above_valence_band_eV": 4.27, "below_conduction_band_eV": 1.01}, {"charges": "0/-2", "above_valence_band_eV": 4.87, "below_conduction_band_eV": 0.42}], "capture_of_a_carrier": {"charge_before": 4, "captures": "electron", "zero_phonon_line_eV": 2.93, "relaxation_energy_eV": 1.33, "mean_phonon_energy_meV": null, "huang_rhys_factor": null, "classical_barrier_to_nonradiative_capture_eV": null, "emission_peak_if_radiative_eV": 1.6, "emission_width_at_300_K_eV": null}}}, "DD-RSH-CAM": {"method": {"name": "DD-RSH-CAM supercell at one k-point, with the atoms relaxed from where r²SCAN left them after a search in PBEsol, and from the structures that were supplied afterwards, and corrected for its size, with r²SCAN's changes of energy in a larger supercell of 144 atoms", "program": "Our DFT code, after the semilocal runs in VASP 6.6.1, with our own scripts for the search, the relaxations and the size correction", "known_error": "As it's run here, against 9 measured levels of interstitials (all in Si or Ge), this method was 0.23 eV off on average, or 20% of the gap (54% at worst), and mostly too high, where guessing mid-gap is 26% off. Any that it didn't find in the gap (2) count as at its edge. That missed our pass mark, since it lacked over a fifth of the levels. It gave no value for 1 more. As it's run here, against 31 measured levels of 4d and 5d metals on a site (21 in Si or Ge), this method was 0.17 eV off on average, or 13% of the gap (32% at worst), and mostly too high, where guessing mid-gap is 25% off. Any that it didn't find in the gap (6) count as at its edge. That passed our mark. It gave no value for 2 more. The tests of the method as it's run here weren't blind: the calculation, and our rules for which values count, were refined after results on those cases had been seen, though nothing was fitted to them."}, "values": {"host_band_gap_eV": 6.33, "stable_charges": [6, 5, 3, 2, 1, 0, -2], "further_charges_may_be_stable": true, "transition_levels": [{"charges": "+6/+5", "above_valence_band_eV": 2.26, "below_conduction_band_eV": 4.07}, {"charges": "+5/+3", "above_valence_band_eV": 2.88, "below_conduction_band_eV": 3.45}, {"charges": "+3/+2", "above_valence_band_eV": 3.89, "below_conduction_band_eV": 2.44}, {"charges": "+2/+1", "above_valence_band_eV": 4.46, "below_conduction_band_eV": 1.87}, {"charges": "+1/0", "above_valence_band_eV": 5.02, "below_conduction_band_eV": 1.3}, {"charges": "0/-2", "above_valence_band_eV": 5.64, "below_conduction_band_eV": 0.69}]}}}, "formation_energy_from_the_elements_in_mid_gap": {"about": "The guest comes from its element at 0 K, and any atom that it replaces returns to its own, so no compound limits their chemical potentials. The Fermi level is in the middle of HSE06's gap, and each method has its own lowest charge there. The elements have r²SCAN's structures and magnetic orders in each method, but for weak moments and moves worth under 0.05 eV, and any change that r²SCAN found in a larger supercell is added in each. Unless it's noted otherwise, the r²SCAN and rev-vdW-DF2 values are VASP's, shifted by our DFT code's difference from it on single points in r²SCAN. The HSE06 value comes from the same code and supercells as its levels, with no dispersion forces. The rev-vdW-DF2 value comes from single points in VASP on r²SCAN's structures and spins, at each charge within 0.5 eV of the lowest in r²SCAN. HSE06's and rev-vdW-DF2's formation energies haven't been checked against measurements. HSE06's value rests on elemental W, and a hybrid is poorly suited to a metal with partly filled d bands.", "r²SCAN": {"program": "VASP, shifted towards our DFT code", "charge": 3, "energy_eV": 3.51}, "HSE06": {"program": "our DFT code", "charge": 3, "energy_eV": 3.38, "by_charge_with_fermi_level_at_valence_band_top_eV": {"+6": -10.79, "+5": -9.08, "+4": -6.9, "+3": -4.55, "+2": -1.34, "+1": 2.45, "0": 6.72, "−2": 16.46}}, "rev-vdW-DF2": {"program": "VASP, shifted towards our DFT code", "charge": 3, "energy_eV": 3.71}, "agreement": {"on_the_sign": "they agree", "spread_eV": 0.33, "spread_as_percent_of_the_mean_size": 9}}, "explaining_quantities": {"about": "These are for the first supercell, and the charges that came out stable, except those whose energy is only an estimate. Each functional relaxes from the last one's structure, and stops once it's predicted to gain under 8 meV more (16 in r²SCAN, after its first step), so distances may be a few hundredths of an Å off its own minimum, or still the last one's. One k-point can split bonds that should be equal, by as much as 6% for a soft centre in a narrow gap, and so a splitting of that size doesn't show a real distortion. A guest's move off its site may be false too. Orbitals are Kohn–Sham ones at the supercell's one k-point, which misses the band edges, and count from that functional's own valence-band top with no correction for the cell's charge, so they aren't transition levels. The nearest atoms needn't all be bonded.", "host_band_edges_on_r²SCAN's_structure_with_the_mean_potentials_aligned": {"r²SCAN": {"valence_band_top_eV": 0.0, "conduction_band_bottom_eV": 4.15}, "HSE06": {"valence_band_top_eV": -0.7, "conduction_band_bottom_eV": 4.51}}, "host_static_permittivity_in_r²SCAN_principal_values": [16.5, 21.0, 22.8], "r²SCAN": {"moments_and_shares": "within VASP's atomic spheres", "by_charge": {"+6": {"nearest_atoms_Å": {"O": [1.81, 1.83, 1.9, 1.92, 2.01, 2.24]}, "largest_move_of_a_host_atom_Å": 3.0, "the_cell's_moment_μB": 0, "highest_filled_orbital": {"eV": -0.06, "percent_on_the_guest": 0}, "lowest_empty_orbital": {"eV": 3.01, "percent_on_the_guest": 69}}, "+5": {"nearest_atoms_Å": {"O": [1.92, 1.94, 1.97, 1.99, 2.03, 2.17, 2.26]}, "largest_move_of_a_host_atom_Å": 0.6, "the_cell's_moment_μB": 1, "moment_on_the_guest_μB": 0.62, "highest_filled_orbital": {"eV": 1.1, "percent_on_the_guest": 52}, "lowest_empty_orbital": {"eV": 2.29, "percent_on_the_guest": 55}}, "+4": {"nearest_atoms_Å": {"O": [1.87, 1.87, 2.03, 2.03, 2.17, 2.19]}, "largest_move_of_a_host_atom_Å": 0.5, "the_cell's_moment_μB": 0, "highest_filled_orbital": {"eV": 1.47, "percent_on_the_guest": 58}, "lowest_empty_orbital": {"eV": 2.99, "percent_on_the_guest": 67}}, "+3": {"nearest_atoms_Å": {"O": [2.04, 2.05, 2.07, 2.07, 2.12, 2.16, 2.31], "Zr": [2.53]}, "largest_move_of_a_host_atom_Å": 0.57, "the_cell's_moment_μB": 1, "moment_on_the_guest_μB": 0.64, "highest_filled_orbital": {"eV": 1.85, "percent_on_the_guest": 56}, "lowest_empty_orbital": {"eV": 3.09, "percent_on_the_guest": 54}}, "+2": {"nearest_atoms_Å": {"O": [2.07, 2.07, 2.13, 2.15, 2.15, 2.21, 2.24]}, "largest_move_of_a_host_atom_Å": 0.46, "the_cell's_moment_μB": 0, "highest_filled_orbital": {"eV": 1.82, "percent_on_the_guest": 58}, "lowest_empty_orbital": {"eV": 4.05, "percent_on_the_guest": 44}}, "+1": {"nearest_atoms_Å": {"O": [2.09, 2.11, 2.14, 2.17, 2.2, 2.2], "Zr": [2.58]}, "largest_move_of_a_host_atom_Å": 0.41, "the_cell's_moment_μB": 1, "moment_on_the_guest_μB": 0.74, "highest_filled_orbital": {"eV": 2.41, "percent_on_the_guest": 68}, "lowest_empty_orbital": {"eV": 3.87, "percent_on_the_guest": 50}}, "0": {"nearest_atoms_Å": {"O": [2.1, 2.14, 2.16, 2.19, 2.22, 2.25], "Zr": [2.58]}, "largest_move_of_a_host_atom_Å": 0.46, "the_cell's_moment_μB": 0, "highest_filled_orbital": {"eV": 2.96, "percent_on_the_guest": 57}, "lowest_empty_orbital": {"eV": 4.35, "percent_on_the_guest": 0}}, "-1": {"nearest_atoms_Å": {"O": [2.08, 2.12, 2.15, 2.15, 2.22], "Zr": [2.55]}, "largest_move_of_a_host_atom_Å": 0.35, "the_cell's_moment_μB": 1, "moment_on_the_guest_μB": 0.7, "highest_filled_orbital": {"eV": 3.4, "percent_on_the_guest": 40}, "lowest_empty_orbital": {"eV": 4.22, "percent_on_the_guest": 18}}, "-2": {"nearest_atoms_Å": {"O": [2.1, 2.15, 2.17, 2.22, 2.23], "Zr": [2.58, 2.59]}, "largest_move_of_a_host_atom_Å": 0.41, "the_cell's_moment_μB": 0, "highest_filled_orbital": {"eV": 3.26, "percent_on_the_guest": 36}, "lowest_empty_orbital": {"eV": 4.32, "percent_on_the_guest": 2}}}}, "HSE06": {"moments_and_shares": "Hirshfeld's and Voronoi's, in our DFT code", "by_charge": {"+6": {"nearest_atoms_Å": {"O": [1.8, 1.81, 1.89, 1.91, 2.0, 2.25]}, "largest_move_of_a_host_atom_Å": 3.0, "the_cell's_moment_μB": 0, "highest_filled_orbital": {"eV": -0.08, "percent_on_the_guest": 0}, "lowest_empty_orbital": {"eV": 4.36, "percent_on_the_guest": 51}}, "+5": {"nearest_atoms_Å": {"O": [1.9, 1.93, 1.95, 1.97, 2.02, 2.15, 2.24]}, "the_cell's_moment_μB": 1, "moment_on_the_guest_μB": 0.55, "highest_filled_orbital": {"eV": 1.37, "percent_on_the_guest": 41}, "lowest_empty_orbital": {"eV": 3.48, "percent_on_the_guest": 39}}, "+4": {"nearest_atoms_Å": {"O": [1.86, 1.86, 2.02, 2.02, 2.17, 2.18]}, "largest_move_of_a_host_atom_Å": 0.51, "the_cell's_moment_μB": 0, "highest_filled_orbital": {"eV": 1.77, "percent_on_the_guest": 46}, "lowest_empty_orbital": {"eV": 4.32, "percent_on_the_guest": 49}}, "+3": {"nearest_atoms_Å": {"O": [2.04, 2.05, 2.06, 2.06, 2.12, 2.14, 2.28], "Zr": [2.51]}, "largest_move_of_a_host_atom_Å": 0.58, "the_cell's_moment_μB": 1, "moment_on_the_guest_μB": 0.59, "highest_filled_orbital": {"eV": 2.19, "percent_on_the_guest": 45}, "lowest_empty_orbital": {"eV": 4.32, "percent_on_the_guest": 36}}, "+2": {"nearest_atoms_Å": {"O": [2.05, 2.06, 2.12, 2.14, 2.14, 2.2, 2.23]}, "largest_move_of_a_host_atom_Å": 0.43, "the_cell's_moment_μB": 0, "highest_filled_orbital": {"eV": 2.21, "percent_on_the_guest": 45}, "lowest_empty_orbital": {"eV": 5.28, "percent_on_the_guest": 24}}, "+1": {"nearest_atoms_Å": {"O": [2.08, 2.09, 2.13, 2.18, 2.18, 2.19], "Zr": [2.6]}, "largest_move_of_a_host_atom_Å": 0.38, "the_cell's_moment_μB": 1, "moment_on_the_guest_μB": 0.66, "highest_filled_orbital": {"eV": 2.85, "percent_on_the_guest": 55}, "lowest_empty_orbital": {"eV": 5.1, "percent_on_the_guest": 33}}, "0": {"nearest_atoms_Å": {"O": [2.09, 2.13, 2.14, 2.19, 2.21, 2.24], "Zr": [2.59]}, "largest_move_of_a_host_atom_Å": 0.42, "the_cell's_moment_μB": 0, "highest_filled_orbital": {"eV": 3.45, "percent_on_the_guest": 45}, "lowest_empty_orbital": {"eV": 5.49, "percent_on_the_guest": 0}}, "-2": {"nearest_atoms_Å": {"O": [2.08, 2.13, 2.17, 2.22, 2.22], "Zr": [2.57, 2.59]}, "largest_move_of_a_host_atom_Å": 0.4, "the_cell's_moment_μB": 0, "highest_filled_orbital": {"eV": 3.75, "percent_on_the_guest": 29}, "lowest_empty_orbital": {"eV": 5.45, "percent_on_the_guest": 2}}}}, "DD-RSH-CAM": {"moments_and_shares": "Hirshfeld's and Voronoi's, in our DFT code", "by_charge": {"+6": {"nearest_atoms_Å": {"O": [1.8, 1.8, 1.88, 1.9, 1.99]}, "largest_move_of_a_host_atom_Å": 2.98, "the_cell's_moment_μB": 0, "highest_filled_orbital": {"eV": -0.08, "percent_on_the_guest": 0}, "lowest_empty_orbital": {"eV": 5.36, "percent_on_the_guest": 51}}, "+5": {"nearest_atoms_Å": {"O": [1.89, 1.93, 1.96, 1.96, 2.04, 2.13, 2.22]}, "largest_move_of_a_host_atom_Å": 0.62, "the_cell's_moment_μB": 1, "moment_on_the_guest_μB": 0.58, "highest_filled_orbital": {"eV": 1.48, "percent_on_the_guest": 42}, "lowest_empty_orbital": {"eV": 4.51, "percent_on_the_guest": 39}}, "+3": {"nearest_atoms_Å": {"O": [2.04, 2.04, 2.06, 2.07, 2.12, 2.13, 2.24], "Zr": [2.51]}, "largest_move_of_a_host_atom_Å": 0.58, "the_cell's_moment_μB": 1, "moment_on_the_guest_μB": 0.62, "highest_filled_orbital": {"eV": 2.52, "percent_on_the_guest": 44}, "lowest_empty_orbital": {"eV": 5.38, "percent_on_the_guest": 34}}, "+2": {"nearest_atoms_Å": {"O": [2.06, 2.06, 2.12, 2.12, 2.13, 2.2, 2.22]}, "largest_move_of_a_host_atom_Å": 0.39, "the_cell's_moment_μB": 0, "highest_filled_orbital": {"eV": 2.46, "percent_on_the_guest": 46}, "lowest_empty_orbital": {"eV": 6.33, "percent_on_the_guest": 21}}, "+1": {"nearest_atoms_Å": {"O": [2.1, 2.11, 2.12, 2.17, 2.17, 2.18], "Zr": [2.6]}, "largest_move_of_a_host_atom_Å": 0.34, "the_cell's_moment_μB": 1, "moment_on_the_guest_μB": 0.69, "highest_filled_orbital": {"eV": 3.04, "percent_on_the_guest": 57}, "lowest_empty_orbital": {"eV": 6.15, "percent_on_the_guest": 31}}, "0": {"nearest_atoms_Å": {"O": [2.1, 2.14, 2.14, 2.19, 2.19, 2.23], "Zr": [2.59]}, "largest_move_of_a_host_atom_Å": 0.38, "the_cell's_moment_μB": 0, "highest_filled_orbital": {"eV": 3.84, "percent_on_the_guest": 46}, "lowest_empty_orbital": {"eV": 6.54, "percent_on_the_guest": 0}}, "-2": {"nearest_atoms_Å": {"O": [2.08, 2.11, 2.16, 2.23, 2.23], "Zr": [2.57, 2.58]}, "largest_move_of_a_host_atom_Å": 0.38, "the_cell's_moment_μB": 0, "highest_filled_orbital": {"eV": 4.14, "percent_on_the_guest": 30}, "lowest_empty_orbital": {"eV": 6.48, "percent_on_the_guest": 2}}}}}, "structure": {"host": {"relaxed_in": "r²SCAN", "relaxed_by": "our DFT code", "cell": {"a": 5.153, "b": 5.225, "c": 5.33, "beta": 99.41}, "sites": [["Zr", "4e", 0.2239, 0.0421, 0.2903], ["O", "4e", 0.0504, 0.7427, 0.5221], ["O", "4e", 0.4311, 0.167, 0.6554]], "starting_structure": "a measured one from the Crystallography Open Database"}, "defect_in_r²SCAN": {"supercell_vectors_Å": [[6.014, -5.225, -5.27], [6.014, 5.225, -5.27], [3.43, 0.0, 10.51]], "the_16_nearest_atoms_from_the_guest_by_charge_Å": {"+6": [["O", 1.47, -1.05, 0.16], ["O", 0.81, 1.38, -0.89], ["O", -0.84, -1.13, -1.28], ["O", 0.46, 0.66, 1.75], ["O", -1.74, 0.95, 0.35], ["O", -1.24, -1.49, 1.12], ["O", -1.48, 1.27, -2.33], ["Zr", 2.41, -0.32, 2.09], ["Zr", -2.84, -0.02, -1.52], ["O", 1.18, -1.86, 2.7], ["Zr", -0.54, 2.39, 2.48], ["Zr", -2.87, -0.39, 2.04], ["O", 1.96, -1.76, -2.44], ["Zr", -2.29, -2.73, -0.51], ["O", 3.36, 1.19, 0.77], ["Zr", -2.32, 2.82, -0.65]], "+5": [["O", -1.2, 1.41, 0.5], ["O", -0.72, -1.11, 1.42], ["O", 1.5, 1.15, -0.56], ["O", -0.3, -1.71, -0.98], ["O", -0.71, 0.59, -1.81], ["O", 0.93, 0.84, 1.77], ["O", 1.86, -1.26, -0.15], ["Zr", 1.21, -0.44, -2.23], ["Zr", 0.61, 2.79, 0.83], ["Zr", 0.61, -2.81, 0.86], ["Zr", -2.69, -0.02, 1.35], ["Zr", 2.9, 0.0, 1.25], ["O", 1.6, -1.64, 2.44], ["Zr", -2.01, 2.28, -1.43], ["O", -3.06, -1.45, -0.15], ["Zr", 0.13, -0.44, 3.44]], "+4": [["O", -0.22, 0.79, -1.68], ["O", 0.21, -0.8, 1.68], ["O", -0.55, 1.75, 0.88], ["O", 0.56, -1.75, -0.88], ["O", 1.91, 1.03, 0.0], ["O", -1.93, -1.04, 0.0], ["Zr", -2.0, 0.3, 1.7], ["Zr", 2.01, -0.3, -1.7], ["Zr", 1.39, -2.58, 1.11], ["Zr", -1.39, 2.58, -1.11], ["O", -2.91, 1.33, -0.07], ["O", 2.91, -1.33, 0.06], ["Zr", -1.27, -2.85, -1.15], ["Zr", 1.27, 2.85, 1.15], ["O", -1.89, -1.36, -2.57], ["O", 1.89, 1.36, 2.57]], "+3": [["O", 0.76, 1.2, -1.46], ["O", 1.21, -1.59, -0.49], ["O", -1.56, -1.22, 0.61], ["O", 0.3, 1.75, 1.07], ["O", 0.68, -0.64, 1.91], ["O", -0.93, -0.87, -1.74], ["O", -1.91, 1.27, 0.25], ["Zr", -1.17, 0.4, 2.21], ["Zr", 2.54, 0.0, -1.23], ["Zr", -0.59, 2.74, -0.77], ["Zr", -0.59, -2.8, -0.73], ["Zr", -2.88, -0.03, -1.16], ["O", -1.64, 1.61, -2.37], ["Zr", 1.96, -2.27, 1.49], ["O", 3.07, 1.45, 0.23], ["Zr", -0.13, 0.44, -3.38]], "+2": [["O", -1.37, -1.12, 1.06], ["O", -1.44, 1.48, -0.19], ["O", 1.21, 1.35, -1.11], ["O", 1.58, -1.17, -0.86], ["O", 0.75, 1.38, 1.46], ["O", -0.8, -1.4, -1.51], ["O", 1.05, -1.17, 1.59], ["Zr", 0.08, -2.6, 0.14], ["Zr", 2.56, 0.29, 0.59], ["Zr", 0.58, -0.16, -2.64], ["Zr", -0.41, -0.19, 2.84], ["Zr", 0.15, 2.99, 0.16], ["Zr", -2.97, 0.2, 0.62], ["O", -1.11, 1.03, -2.9], ["O", -2.06, 0.99, 2.42], ["O", -3.55, -1.26, -0.82]], "+1": [["O", 1.34, 1.29, -0.96], ["O", -1.15, -1.24, 1.26], ["O", -1.43, 1.58, 0.13], ["O", -0.66, -1.55, -1.37], ["O", 1.69, -1.27, -0.62], ["O", 0.84, 1.22, 1.64], ["Zr", 0.75, -0.26, -2.45], ["Zr", 0.26, -2.63, 0.4], ["Zr", 2.59, 0.14, 0.81], ["O", 1.37, -1.46, 2.05], ["Zr", -2.75, 0.07, 0.84], ["Zr", 0.29, 2.88, 0.36], ["O", -1.0, 0.9, -2.65], ["Zr", -0.19, -0.36, 3.04], ["O", -1.91, 0.79, 2.7], ["O", -3.39, -1.37, -0.6]], "0": [["O", 1.34, 1.29, -0.98], ["O", -1.18, -1.3, 1.23], ["O", -1.43, 1.61, 0.1], ["O", -0.65, -1.56, -1.4], ["O", 1.69, -1.28, -0.66], ["O", 0.86, 1.28, 1.64], ["Zr", 0.73, -0.25, -2.47], ["Zr", 0.3, -2.61, 0.4], ["Zr", 2.56, 0.1, 0.82], ["Zr", -2.72, 0.06, 0.82], ["Zr", 0.3, 2.87, 0.33], ["Zr", -0.14, -0.38, 2.91], ["O", 1.51, -1.54, 2.07], ["O", -0.99, 0.91, -2.71], ["O", -1.9, 0.77, 2.69], ["Zr", -2.22, 2.3, -1.89]], "-1": [["O", -0.48, -1.2, 1.63], ["O", -0.96, 1.72, 0.79], ["O", -0.25, 0.7, -2.01], ["O", 0.14, -1.87, -1.05], ["O", 1.89, 1.1, -0.38], ["Zr", 1.55, -0.46, -1.97], ["Zr", -2.24, -0.06, 1.36], ["Zr", 0.98, -2.55, 0.81], ["Zr", 0.91, 2.68, 0.92], ["Zr", -1.63, 2.15, -1.26], ["O", 1.5, 1.16, 2.34], ["O", 2.7, -1.54, -0.24], ["Zr", 3.01, -0.04, 1.26], ["O", -2.87, -1.57, -0.08], ["O", 0.1, 3.28, -1.0], ["O", -3.32, 1.07, -0.31]], "-2": [["O", -0.63, -1.31, 1.51], ["O", -1.01, 1.79, 0.64], ["O", 0.12, -1.83, -1.16], ["O", -0.3, 0.75, -2.06], ["O", 1.84, 1.16, -0.47], ["Zr", 1.5, -0.39, -2.06], ["Zr", -2.28, 0.01, 1.23], ["Zr", 0.95, -2.51, 0.7], ["Zr", 0.88, 2.71, 0.83], ["O", 2.68, -1.46, -0.37], ["Zr", -1.65, 2.22, -1.38], ["O", 1.61, 1.35, 2.32], ["Zr", 2.96, 0.04, 1.17], ["Zr", 0.39, -0.3, 3.15], ["O", -2.89, -1.51, -0.2], ["O", -1.37, 0.66, 3.07]]}}}, "notes": {"on all the methods": ["Charges from +6 to −2 were calculated, in a supercell of 72 atoms whose images lie 9.6 Å apart. There, at one mean-value k-point, away from Γ, VASP relaxed 174 defect structures with PBEsol, and then, with r²SCAN, the best at each charge that the defect held. A relaxation stops, often at its first step in the second functional, once it is predicted to gain under 4 meV more in the first or 8 meV in the second (16 after its first step), and that gain is counted. One that runs out of steps may have up to 50 meV left. The size correction (after Kumagai and Oba) uses a static permittivity of 17 to 23 by axis. Of the structures in PBEsol, 108 began from random places, at charges of +6, +5, +4, +3, +2, +1, 0, −1 and −2, and two of these came to no usable end. Where PBEsol left other forms near the best there, the lowest few were relaxed in r²SCAN too. Last, twelve in PBEsol began from the best structure of a nearby charge, which led to a lower state at a charge of +6. That stage, with its finds carried to nearby charges, lowered the first supercell's own state by 0.13 eV at +6 and 0.10 eV at +3. Since the first supercell's size can decide between close structures, two more of them, at charges of +5 and −2, were relaxed in r²SCAN in a larger one too. No clearly lower state came of that. After all that, two more structures were supplied, since other runs of ours suggested a lower state or a further stable charge. At +6 there was one from an earlier pass of this study, which the present one had replaced or dropped. At +6 there was one that we had reached by relaxations, at this charge or others, from a structure that a separate search of ours by DFT had found for the same defect in another supercell. Each was relaxed in r²SCAN in the first supercell and, if it was sound there, in the larger one, which decides. That lowered r²SCAN's own state by 0.32 eV at +6. Each form that we had reached so was also tried in PBEsol at any nearby charge where it seemed promising, and only the best were supplied.", "But for what was supplied, only its likeliest places and some random ones were calculated, so a lower one may have been missed.", "A guest that takes a host atom's site, and leaves that atom between the others, can count as this defect too, but the search often misses such forms. The values aren't compared with those of the two as separate defects, which may cost less.", "At a charge of +6 it has in effect taken one Zr's site in the first supercell, so the atom without a site is the host's.", "Only the nearest neighbours are listed, so longer bonds may be left out.", "Every value leaves out spin–orbit coupling, which in r²SCAN hardly changes the host's gap. It is strong in the 5d shell of W, so any level or spin that involves that shell is less sure.", "The host was relaxed with its symmetry kept. On a coarser k-mesh that both codes took, VASP's gap with the supercell's PAW files differs from our DFT code's in HSE06 by +0.003 eV (+0.1%), and in DD-RSH-CAM by +0.014 eV (+0.2%).", "DD-RSH-CAM's share of exact exchange comes from the electronic permittivity in r²SCAN, and wasn't made self-consistent. Fitted to the screening in the random-phase approximation on r²SCAN's bands, its inverse range is 1.47 Å⁻¹.", "The search can still miss a lower structure. In 91 settled defects of a random sample, twelve further random starting structures at each charge that they held lowered the least energy at some Fermi level by over 0.1 eV in 11, in r²SCAN's first supercell. The median of those falls was 0.4 eV (17% of the gap), and the largest 1.9 eV. Counting unstable charges too, 27 of 424 states fell by over 0.1 eV. This record's values include no such further random structures.", "At a charge of +6 and +3, the search's last stage replaced its earlier state, for a gain of under 0.5 eV. That earlier state could still be the lower in a larger supercell or a hybrid.", "To scale any error here, 0.1 eV is 1.9% of this crystal's gap in HSE06. The tests and other runs of ours that the methods' notes cite mostly used earlier builds of the programs."], "on r²SCAN": ["Aligned by the mean electrostatic potential, HSE06's valence-band top lies 0.70 eV below r²SCAN's, and its conduction-band bottom 0.36 eV above r²SCAN's, whose gap is 4.15 eV with the supercell's settings. Unless it is said below, a deep level stays put while those edges move, so its depth changes by that edge's shift.", "With r²SCAN, VASP also relaxed the states that are stable or nearly so in a larger supercell, of 144 atoms whose images lie 12.5 Å apart, and corrected them likewise. That changed their energies by +0.20 eV at +6, −0.09 eV at +5, +0.05 eV at +4, −0.05 eV at +3, +0.02 eV at +2, −0.01 eV at +1, −0.01 eV at 0, +0.01 eV at −1 and +0.04 eV at −2. The results include those changes, while the structures and the relaxation that follows a capture are the first cell's. Any other charge takes the change of the nearest one that was repeated. Counting from the valence-band top, the first cell alone gave (+6/+4) at 1.82 eV; (+4/+3) at 2.48 eV; (+3/+2) at 3.06 eV; (+2/+1) at 3.65 eV; (+1/0) at 4.13 eV; (0/−1) at 4.66 eV; (−1/−2) at 4.73 eV. A still larger cell might move (+6/+5), (+5/+4) and (+4/+3) by up to as much again, either way.", "At a charge of +4, it has 6 O at 1.87 to 2.19 Å. At a charge of +3, with one unpaired electron and 72% of the atoms' spin on one W, it has 7 O at 2.04 to 2.31 Å. At a charge of +5, with one unpaired electron and 65% of the atoms' spin on one W, it has 7 O at 1.92 to 2.26 Å. At a charge of +2, it has 7 O at 2.07 to 2.24 Å. At a charge of +6, it has 5 O at 1.81 to 2.01 Å, and one Zr atom has moved 3.0 Å away from it.", "At a charge of +4 the defect can capture an electron from the conduction-band bottom, which frees 2.83 eV. The atoms then move, by 12.9 amu^½ Å in mass-weighted distance, and give 1.12 eV to phonons, so the emission peaks at 1.70 eV. Of that relaxation, 0.29 eV is the correction for the cell's size, mostly for the ions' polarisation beyond it. The motion and its forces are only those within the cell. Any error in HSE06's gap passes into these energies. So this capture's relaxation probably includes a step from one well to another, which one pair of parabolas doesn't describe, and no phonon energy, Huang–Rhys factor, barrier or width is given. This isn't the light of a transition within W's own d or f shells, which wasn't calculated. In our tests of an earlier version of this method in GaN, emission peaks were 0.15 to 0.9 eV too low, or 4 to 26% of its gap.", "Where W has a partly filled d or f shell, its levels are less sure, since r²SCAN misplaces such a shell. At a charge of +6 the correction for the cell's size is 3.8 eV. It takes the charge as a point, and hasn't been tested here at so high a charge, so what rests on that state is less sure than usual.", "With the Fermi level less than 1.72 eV above the valence-band top its energy is below zero, so it would form until it had pushed the Fermi level back.", "The size correction reaches 3.8 eV in the first supercell, so the energy at a charge of +6, +5 and +4 is less sure. The charge −1 is stable by only 0.04 eV, which is within this method's error, so it may not be stable at all. Its structure at a charge of +1, 0, −1 and −2 isn't described here, and may differ by bonds that are broken or made. HSE06 often makes so wide a gap too narrow, by a few tenths of an eV or, in the widest, by over 2 eV, so levels may lie further from one edge or both than is given, and one just inside the true gap may be missed. The edges' error also passes into the formation energies of charged states, and of those with a shallow or localised carrier.", "The chemical potentials rest on energies at 0 K in r²SCAN, by our DFT code, of the elements, the host and any competing phases, each relaxed within its symmetry and searched for lower magnetic states in small cells. Those phases were picked from lists of known and predicted crystals by earlier calculations and learned potentials' estimates, so one may have been missed. Unmeasured cells that seem to be only the host with a little of the guest weren't counted."], "on HSE06": ["Our DFT code then relaxed the perfect cell and eleven of the defect's structures in HSE06, on the same lattice. The perfect cell's atoms moved by up to 0.01 Å, which gained 0.04 eV, and the defect's structures were given the same moves beforehand. The valence-band top and the gap of 5.29 eV are HSE06's by our DFT code for the crystal's own cell, whose atoms were relaxed likewise, but on a k-mesh and with its symmetry kept. That widened the gap by 0.08 eV.", "At each structure's end our DFT code searched for a lower electronic state, with the net spin free. The atoms were held in that search, so it can miss a state that is lower only once they have moved. For the states that count it found none more than 0.03 eV lower.", "Last, this hybrid relaxed the defect straight from each supplied structure. At +6 that gave the state that counts, whose gain on relaxing is from there.", "With r²SCAN, VASP also relaxed the states that are stable or nearly so in a larger supercell, of 144 atoms whose images lie 12.5 Å apart, and corrected them likewise. That changed their energies by +0.20 eV at +6, −0.09 eV at +5, +0.05 eV at +4, −0.05 eV at +3, +0.02 eV at +2, −0.01 eV at +1, −0.01 eV at 0, +0.01 eV at −1 and +0.04 eV at −2. HSE06 wasn't run in that cell, and its energies at those charges are given the same changes. A still larger cell might move a level by up to as much again, either way. Any other charge takes the change of the nearest one that was repeated.", "As the Fermi level rises through the gap, the defect's charge goes from +6 to +5, then +4, then +3, then +2, then +1, then 0, then −2. (+6/+5) lies 1.71 eV above the valence-band top and 3.58 eV below the conduction-band bottom. (+5/+4) lies 2.18 eV above the valence-band top and 3.11 eV below the conduction-band bottom. (+4/+3) lies 2.36 eV above the valence-band top and 2.93 eV below the conduction-band bottom. (+3/+2) lies 3.20 eV above the valence-band top and 2.08 eV below the conduction-band bottom. (+2/+1) lies 3.79 eV above the valence-band top and 1.50 eV below the conduction-band bottom. (+1/0) lies 4.27 eV above the valence-band top and 1.01 eV below the conduction-band bottom. (0/−2) lies 4.87 eV above the valence-band top and 0.42 eV below the conduction-band bottom. It takes more than one electron at once, but there the charge −1 lies 0.06 eV higher, so near that a negative U isn't shown.", "Counting from the valence-band top, the study from r²SCAN's energies, in HSE06's gap of 5.21 eV on r²SCAN's structure, has (+6/+5) at 1.56 eV; (+5/+4) at 1.94 eV; (+4/+3) at 2.38 eV; (+3/+2) at 3.13 eV; (+2/+1) at 3.62 eV; (+1/0) at 4.14 eV; (0/−1) at 4.68 eV; (−1/−2) at 4.76 eV.", "At a charge of +4, it has 6 O at 1.86 to 2.18 Å. At a charge of +5, with one unpaired electron and 55% of the atoms' spin on one W, it has 7 O at 1.90 to 2.24 Å. At a charge of +3, with one unpaired electron and 59% of the atoms' spin on one W, it has 7 O at 2.04 to 2.28 Å. At a charge of +6, it has 5 O at 1.80 to 2.00 Å, and one Zr atom has moved 3.0 Å away from it. At a charge of +2, it has 7 O at 2.05 to 2.23 Å.", "The defect's own relaxation in HSE06 gained 0.05 eV at +6, 0.03 eV at +5, 0.03 eV at +4, 0.03 eV at +3, 0.02 eV at +2, 0.03 eV at +1, 0.02 eV at 0, 0.02 eV at −1 and 0.04 eV at −2.", "At a charge of +4 the defect can capture an electron from the conduction-band bottom, which frees 2.93 eV. The atoms then move, by 13.2 amu^½ Å in mass-weighted distance, and give 1.33 eV to phonons, so the emission peaks at 1.60 eV. Of that relaxation, 0.28 eV is the correction for the cell's size, mostly for the ions' polarisation beyond it. The motion and its forces are only those within the cell. Any error in HSE06's gap passes into these energies. So this capture's relaxation probably includes a step from one well to another, which one pair of parabolas doesn't describe, and no phonon energy, Huang–Rhys factor, barrier or width is given. This isn't the light of a transition within W's own d or f shells, which wasn't calculated. This hybrid's light, as it's calculated here, wasn't checked against measurement.", "Where W has a partly filled d or f shell, its levels are less sure, since its starting structures and spins come mostly from semilocal functionals, and a hybrid too can misplace such a shell. At a charge of +6 the correction for the cell's size is 2.5 eV. It takes the charge as a point, and hasn't been tested here at so high a charge, so what rests on that state is less sure than usual.", "The charge +4 is stable by only 0.09 eV, which is within this method's error, so it may not be stable at all. HSE06 often makes so wide a gap too narrow, by a few tenths of an eV or, in the widest, by over 2 eV, so levels may lie further from one edge or both than is given, and one just inside the true gap may be missed."], "on DD-RSH-CAM": ["Our DFT code then relaxed the perfect cell and eleven of the defect's structures in DD-RSH-CAM, on the same lattice. The perfect cell's atoms moved by up to 0.06 Å, which gained 0.17 eV, and the defect's structures were given the same moves beforehand. The valence-band top and the gap of 6.33 eV are DD-RSH-CAM's by our DFT code for the crystal's own cell, whose atoms were relaxed likewise, but on a k-mesh and with its symmetry kept. That widened the gap by 0.17 eV. DD-RSH-CAM's share of exact exchange falls from 100% at short range to 21% at long range, which is the inverse of the crystal's electronic permittivity, and is half way between at 0.3 Å. Where a band edge is made of d levels whose shell isn't full, DD-RSH-CAM's gap can be far too wide: by 1 to 3 eV in the monoxides from MnO to NiO (Liu et al., 2020, J. Phys.: Condens. Matter 32, 015502). In our tests it is 0.7 eV too wide in TiO₂, whose shell is empty, and in LiCoO₂, whose cobalt has no moment, it is 6.5 eV where HSE06 gives 4.2.", "At each structure's end our DFT code searched for a lower electronic state, with the net spin free. The atoms were held in that search, so it can miss a state that is lower only once they have moved. For the states that count it found none more than 0.03 eV lower.", "Last, this hybrid relaxed the defect straight from each supplied structure. At +6 that gave the state that counts, whose gain on relaxing is from there.", "With r²SCAN, VASP also relaxed the states that are stable or nearly so in a larger supercell, of 144 atoms whose images lie 12.5 Å apart, and corrected them likewise. That changed their energies by +0.20 eV at +6, −0.09 eV at +5, +0.05 eV at +4, −0.05 eV at +3, +0.02 eV at +2, −0.01 eV at +1, −0.01 eV at 0, +0.01 eV at −1 and +0.04 eV at −2. DD-RSH-CAM wasn't run in that cell, and its energies at those charges are given the same changes. A still larger cell might move a level by up to as much again, either way. Any other charge takes the change of the nearest one that was repeated.", "As the Fermi level rises through the gap, the defect's charge goes from +6 to +5, then +3, then +2, then +1, then 0, then −2. (+6/+5) lies 2.26 eV above the valence-band top and 4.07 eV below the conduction-band bottom. (+5/+3) lies 2.88 eV above the valence-band top and 3.45 eV below the conduction-band bottom. It takes more than one electron at once, but there the charge +4 lies 0.04 eV higher, so near that a negative U isn't shown. (+3/+2) lies 3.89 eV above the valence-band top and 2.44 eV below the conduction-band bottom. (+2/+1) lies 4.46 eV above the valence-band top and 1.87 eV below the conduction-band bottom. (+1/0) lies 5.02 eV above the valence-band top and 1.30 eV below the conduction-band bottom. (0/−2) lies 5.64 eV above the valence-band top and 0.69 eV below the conduction-band bottom. It takes more than one electron at once (negative U), and there the charge −1 lies 0.11 eV higher.", "Counting from the valence-band top, the study from r²SCAN's energies, in HSE06's gap of 5.2 eV, has (+6/+5) at 1.56 eV; (+5/+4) at 1.94 eV; (+4/+3) at 2.38 eV; (+3/+2) at 3.13 eV; (+2/+1) at 3.62 eV; (+1/0) at 4.14 eV; (0/−1) at 4.68 eV; (−1/−2) at 4.76 eV. That puts (+6/+5) 3.65 eV, (+5/+4) 3.26 eV, (+4/+3) 2.83 eV, (+3/+2) 2.08 eV, (+2/+1) 1.59 eV, (+1/0) 1.07 eV, (0/−1) 0.53 eV and (−1/−2) 0.45 eV below HSE06's conduction-band bottom.", "At a charge of +5, with one unpaired electron and 59% of the atoms' spin on one W, it has 7 O at 1.89 to 2.22 Å. At a charge of +3, with one unpaired electron and 62% of the atoms' spin on one W, it has 7 O at 2.04 to 2.24 Å. At a charge of +6, it has 5 O at 1.80 to 1.99 Å, and one Zr atom has moved 3.0 Å away from it. At a charge of +2, it has 7 O at 2.06 to 2.22 Å. At a charge of +1, with one unpaired electron and 69% of the atoms' spin on one W, it has 6 O at 2.10 to 2.18 Å.", "At a charge of +4 it can rearrange, but the best such structure that was found misses being stable by 0.04 eV where it comes nearest: it has 6 O at 1.87 to 2.18 Å.", "The defect's own relaxation in DD-RSH-CAM gained 0.22 eV at +6, 0.16 eV at +5, 0.20 eV at +4, 0.13 eV at +3, 0.11 eV at +2, 0.10 eV at +1, 0.10 eV at 0, 0.11 eV at −1 and 0.14 eV at −2.", "The following capture's numbers are only for information, and aren't settled, since one of its two states isn't counted as stable. At a charge of +5 the defect can capture an electron from the conduction-band bottom, which frees 3.41 eV. The atoms then move, by 13.1 amu^½ Å in mass-weighted distance, and give 0.68 eV to phonons, so the emission peaks at 2.73 eV. Of that relaxation, 0.34 eV is the correction for the cell's size, mostly for the ions' polarisation beyond it. The motion and its forces are only those within the cell. By the forces that set off that motion, the phonons' mean energy is 94 meV, and so the Huang–Rhys factor is 7.3. That makes the band 0.60 eV wide at half its height in the cold, and 0.61 eV at 300 K. The two states' parabolas cross 2.7 eV up, which is the classical barrier to capture without light. Any error in DD-RSH-CAM's gap passes into these energies. This capture is at the level (+5/+4), 2.92 eV above the valence-band top and 3.41 eV below the conduction-band bottom. That isn't among the levels above, since the state at a charge of +4 misses being stable by 0.04 eV where it comes nearest. In that state, it has 6 O at 1.87 to 2.18 Å.", "Where W has a partly filled d or f shell, its levels are less sure, since its starting structures and spins come mostly from semilocal functionals, and a hybrid too can misplace such a shell. At a charge of +6 the correction for the cell's size is 2.5 eV. It takes the charge as a point, and hasn't been tested here at so high a charge, so what rests on that state is less sure than usual."]}, "run_times": ["HSE06 single point, with a search for lower states, in our DFT code (72 atoms): 295 s on 8 vCPUs (AMD EPYC).", "HSE06 relaxation, with a search for lower states, in our DFT code, 6 runs (72 to 73 atoms): 188 to 1,236 s each on 8 vCPUs (AMD EPYC, Intel Xeon).", "HSE06 band edges of the host in our DFT code (12 atoms): 12 s on 16 vCPUs (AMD EPYC).", "HSE06 relaxation of the host's own cell in our DFT code (12 atoms): 41 s on 8 vCPUs (AMD EPYC).", "HSE06 band edges of the host in our DFT code (12 atoms): 31 s on 8 vCPUs (Intel Xeon).", "HSE06 relaxation, with a search for lower states, in our DFT code, 6 runs (73 atoms): 17 to 30 s each on one H200.", "DD-RSH-CAM single point, with a search for lower states, in our DFT code (72 atoms): 439 s on 8 vCPUs (AMD EPYC).", "DD-RSH-CAM relaxation, with a search for lower states, in our DFT code, 6 runs (72 to 73 atoms): 479 to 3,752 s each on 8 vCPUs (AMD EPYC, Intel Xeon).", "DD-RSH-CAM band edges of the host in our DFT code (12 atoms): 20 s on 16 vCPUs (AMD EPYC).", "DD-RSH-CAM relaxation of the host's own cell in our DFT code (12 atoms): 230 s on 8 vCPUs (Intel Xeon).", "DD-RSH-CAM band edges of the host in our DFT code (12 atoms): 51 s on 8 vCPUs (AMD EPYC).", "DD-RSH-CAM relaxation, with a search for lower states, in our DFT code, 6 runs (73 atoms): 29 to 40 s each on one H200.", "HSE06 relaxation, with a search for lower states, in our DFT code (73 atoms): 17 s on one H100.", "HSE06 single point, with a search for lower states, in our DFT code (73 atoms): 19 s on one H200.", "DD-RSH-CAM relaxation, with a search for lower states, in our DFT code (73 atoms): 29 s on one H100.", "DD-RSH-CAM single point, with a search for lower states, in our DFT code (73 atoms): 14 s on one H200.", "HSE06 single point of a reference in our DFT code (1 atoms): 19 s on 8 vCPUs (AMD EPYC).", "r²SCAN single point, with a search for lower states, in our DFT code, 10 runs (72 to 73 atoms): 36 to 243 s each on 8 vCPUs (AMD EPYC, AMD EPYC 9755, Intel Xeon).", "r²SCAN single point of a reference in our DFT code (1 atoms): 4 s on 8 vCPUs (AMD EPYC).", "G₀W₀ of the host in our DFT code (12 atoms): 22 s on 16 vCPUs (AMD EPYC).", "G₀W₀ of a doped supercell in our DFT code, 5 runs (73 atoms): 55 to 130 s each on 16 vCPUs (AMD EPYC, AMD EPYC 9755)."]}